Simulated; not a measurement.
{"formula": "Gd2WO6", "space_group": "P2_12_12_1", "property": "vacancy", "of": {"defect": "Gd vacancy", "charge": 0}, "method": {"name": "r²SCAN supercell, relaxed in a fixed cell", "program": "dft", "known_error": "In 25 pure metals the vacancy's energy was 0.3 eV from the measured one on average and up to 1.1 eV off, and five vacancies other than O's in compounds with a gap were 0.2 to 1.1 eV too low; no alloy or metallic compound was checked, and of magnetic compounds only two oxides, whose O vacancies were 0.3 and 0.9 eV too high."}, "notes": ["Only the neutral defect was calculated, though in a crystal with a gap a charged one may cost less.", "An element's sites are numbered in the order in which the structure lists them.", "The values leave out spin–orbit coupling.", "The remaining notes are on the crystal's structure and ground state.", "A real form can lie above another if it is made at high pressure or temperature. DFT can also misrank two forms, as r²SCAN puts rutile above anatase, and hcp Co above bcc.", "In a wide-gap oxide of Ti, V, Nb, Ta, Mo or W, the gap in r²SCAN is typically 0 to 15% below the measured edge of absorption, by our tests.", "r²SCAN can choose the wrong magnetic order, or give one to a crystal that really has none."], "caution": "The crystal's structure or ground state is in some doubt; see the notes after the results.", "structure": {"cell": {"a": 5.286, "b": 9.15, "c": 10.015}, "sites": [["Gd", "4a", 0.0218, 0.1037, 0.4648], ["Gd", "4a", 0.0342, 0.2194, 0.8711], ["W", "4a", 0.0405, 0.4954, 0.3482], ["O", "4a", 0.077, 0.8464, 0.0288], ["O", "4a", 0.1731, 0.9519, 0.2924], ["O", "4a", 0.1872, 0.6364, 0.8201], ["O", "4a", 0.1897, 0.6383, 0.2379], ["O", "4a", 0.226, 0.112, 0.0668], ["O", "4a", 0.2495, 0.5897, 0.492]], "relaxed_in": "r²SCAN", "starting_structure": "a calculated one from the Materials Project"}, "values": {"formation_energy_with_its_atom_put_in_its_element_eV": null, "element_as": null, "change_of_net_moment_muB": null}, "ground_state": {"method": "r²SCAN", "program": "dft", "energy_above_hull_meV_per_atom": 8, "magnetic_order": "antiferromagnetic", "kind_of_order_is_decided_in_this_method": false}, "notes_on_the_results": {"notes": ["Its energy isn't settled. One Gd lies 6.8 Å away, about as far as the supercell reaches, yet its bond to one O, which is 4.5 Å from the defect, goes from 2.41 to 2.67 Å. So the distortion may be that of the defect and its copies together, and a lone one's may differ. In a supercell of 72 atoms that repeats every 10.6 Å, the calculation gave 13.36 eV for the vacancy on Gd2, against ferromagnetic hcp Gd (space group P6_3/mmc). The cell's net moment changed by 8.00 μB. A lone vacancy's energy in this crystal may be very different, so nothing here counts as a value. A learned potential (PET-OMat) gave DFT its first guess. Eight further starting structures for DFT had a new bond between two of the vacancy's anions. Those gave no clearly lower form.", "The remaining notes are on the crystal's structure and ground state.", "The crystal lies 8 meV per atom above another structure of this formula, one built by analogy with a form of Sm₂WO₆, in space group P2/c.", "The magnetic order is undecided, since the lowest states are too close to rank with confidence."]}, "run_times": {"this_property": ["The learned potential PET-OMat, relaxations of a supercell with a vacancy (71 atoms, 2 defect positions): 2.1 min on 16 vCPUs (AMD EPYC).", "r²SCAN relaxation in a fixed cell, 15 runs (9 k-points, spin-polarised): from 1.8 min (72 atoms, 8 steps) to 4.8 min (71 atoms, 15 steps) on 16 vCPUs (AMD EPYC), summing to 52 min.", "r²SCAN single point, 5 runs (spin-polarised): from 29 s (36 atoms, 18 k-points) to 74 s (71 atoms, 16 k-points) on 16 vCPUs (AMD EPYC), summing to 4.5 min.", "Together these used 16 vCPU-hours.", "Its runs, timed or not, include those on the perfect crystal, but not any shared ones behind its element's energy."]}}